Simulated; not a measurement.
{"formula": "MnNi3", "space_group": "Pm-3m", "property": "thermal expansion", "method": {"name": "the quasi-harmonic approximation to first order (Grüneisen's relation), by finite displacements in r²SCAN", "program": "The DFT code for the forces and stresses, with our own scripts for the phonons and their sums", "known_error": "In our test of r²SCAN on 24 metals, mostly elements, the mean coefficient near 300 K was typically 10% from the measured one, and nine in ten were within 27%."}, "notes": ["Those differ slightly, which adds to the error of any difference between the runs, and can by itself fail a check.", "The phonons are frozen waves at 2 special wavevectors, in supercells of up to 16 atoms, with the crystal pulled and pushed by up to 0.8%.", "The modes and the stiffness are kept as at 0 K, so above 300 K a real crystal's coefficient usually rises further than these do.", "The full quasi-harmonic approximation, which lets the crystal soften as it swells, is no surer than the first order. Here the full approximation takes each frequency as a straight line in the strain. In our test on seven cubic crystals, a fifth to a third of its rise over the first-order value came from that simplification.", "In our test, a finer set of wavevectors typically moved the Grüneisen parameter of a group of modes by under 0.1, but by up to 0.4, and its mean frequency by up to 6%.", "The listed modes are at the volume of 0 K, and their Grüneisen parameters are for pressure from all sides. A single mode's is less sure than a group's, above all at a low frequency.", "Left out are defects, melting and other changes of phase, and any anharmonicity beyond the modes' shift with strain.", "The spins are held in their order of 0 K at every temperature, so the change of volume as that order is lost, as in Invar, is left out too, as is their heat capacity.", "In our test the first-order coefficient in plain r²SCAN was 15% too low for Ti, and 11% for Cu.", "In our test of r²SCAN on magnetic metals, the mean coefficient was 1% too high for Fe, 18% too high for Co, 19% too low for Ni (against values from memory), and 2.4 times the measured one for Cr, which is near its Néel point.", "A mean coefficient is over the directions, and at one temperature unless a range is named. The bulk moduli are Reuss's bound. Those at 0 and 300 K are the static lattice's at those temperatures' volumes, so they have only the softening that comes from swelling. The modes are grouped by frequency, and their Grüneisen parameters are weighted by heat capacity. Those, the thermal pressures and any compliances are at the volume of 0 K with zero-point motion, and the mean coefficient is the thermal pressure over three times the modulus there.", "Wavevectors q are in the reciprocal axes of the conventional cell.", "The remaining notes are on the crystal's structure and ground state.", "r²SCAN can give a metal moments that are too large, or that the real one lacks, and can choose the wrong order."], "values": {"mean_linear_expansion_at_300_K_1e-6_per_K": 11.3, "mean_linear_expansion_by_temperature_1e-6_per_K": {"100 K": 6.0, "200 K": 10.1, "300 K": 11.3, "400 K": 11.8, "500 K": 12.0, "700 K": 12.3, "1000 K": 12.4, "1300 K": 12.5}, "mean_linear_expansion_from_300_to_1000_K_1e-6_per_K": 12.1, "fully_quasi_harmonic_expansion_at_300_K_1e-6_per_K": 12.0, "electrons_part_of_expansion_1e-6_per_K": 0.1, "mean_gruneisen_parameter_at_300_K": 1.82, "mean_frequency_by_third_of_the_modes_cm-1": {"lowest": 149, "middle": 209, "highest": 274}, "gruneisen_parameter_by_third_of_the_modes": {"lowest": 1.7, "middle": 1.8, "highest": 2.0}, "part_of_mean_expansion_by_third_of_the_modes_1e-6_per_K": {"lowest": 3.6, "middle": 3.7, "highest": 3.9}, "thermal_pressure_at_300_K_MPa_per_K": 6.2, "zero_point_swelling_percent_of_volume": 0.57, "volume_at_300_K_Å3_per_atom": 11.31, "density_at_300_K_g_per_cm3": 8.48, "static_bulk_modulus_GPa": 188, "bulk_modulus_at_0_K_GPa": 184, "bulk_modulus_at_300_K_GPa": 179, "heat_capacity_at_constant_pressure_at_300_K_J_per_K_mol_atoms": 23.6, "specific_heat_at_300_K_J_per_g_K": 0.409, "electrons_part_of_heat_capacity_J_per_K_mol_atoms": 0.4, "calculated_wavevectors": [{"at": "q = (1/4, 1/4, 0)", "percent_of_zone": 50.0, "modes_as_cm-1_and_gruneisen_parameter": [[83, 1.5], [129, 1.6], [181, 2.01], [199, 1.85], [205, 1.83], [207, 1.65], [217, 1.93], [220, 1.81], [251, 2.12], [272, 2.03], [277, 1.91], [283, 1.93]]}, {"at": "q = (1/2, 1/4, 1/4)", "percent_of_zone": 50.0, "modes_as_cm-1_and_gruneisen_parameter": [[152, 1.7], [156, 1.7], [156, 1.8], [161, 1.6], [177, 1.84], [190, 1.53], [215, 1.91], [217, 1.81], [261, 2.32], [272, 1.94], [287, 2.03], [292, 1.96]]}]}, "measured": ["Measured: volume 11.60 Å³/atom (diffraction)."], "structure": {"cell": {"a": 3.549}, "sites": [["Mn", "1a", 0, 0, 0], ["Ni", "3c", 0, 0.5, 0.5]], "relaxed_in": "r²SCAN", "starting_structure": "a measured one from the Crystallography Open Database"}, "ground_state": {"method": "r²SCAN", "program": "dft", "energy_above_hull_meV_per_atom": 0, "magnetic_order": "ferromagnetic"}, "notes_on_the_results": {"notes": ["The wavevectors were chosen by the learned potential PET-OMat, which gives 11.4 × 10⁻⁶/K for the mean coefficient, on a structure that the potential relaxed and DFT didn't. In our tests such a set typically missed a denser one's mean coefficient by 1%, and one time in ten by 4%.", "No mode at these wavevectors has a negative Grüneisen parameter.", "In DFT the crystal has no imaginary mode at the wavevectors that were calculated for these numbers, near the volume that zero-point motion gives it. The electrons are smeared by 0.25 eV, which can hide an instability that comes from states near the Fermi level. The crystal is stable throughout the zone in the learned potential PET-OMat, on a structure that the potential relaxed and DFT didn't.", "A separate calculation of its harmonic spectrum, by frozen waves, found no imaginary mode at its own wavevectors."]}, "run_times": {"this_property": ["The learned potential PET-OMat, relaxation, and quasi-harmonic phonons in supercells (4-atom unit cell): 50 s on 4 vCPUs (AMD EPYC).", "r²SCAN single point (4 atoms, 3,456 k-points, spin-polarised): 21 s on 4 vCPUs (AMD EPYC).", "r²SCAN single point, 10 runs (16 atoms, spin-polarised): from 41 s to 57 s (both of those: 160 k-points) on 16 vCPUs (AMD EPYC), summing to 8.2 min.", "r²SCAN single point, 5 runs (4 atoms, 3,456 k-points, spin-polarised): 36 to 43 s each on 4 vCPUs (AMD EPYC), summing to 3.3 min.", "Together these used 2.5 vCPU-hours."]}}